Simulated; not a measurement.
{"formula": "BaAl4", "space_group": "I4/mmm", "property": "phonon-limited electrical resistivity", "method": {"name": "Harmonic phonons and their coupling to the electrons by linear response in r²SCAN, without spin–orbit coupling, and then the Boltzmann equation, whose result our own script scales to the converged plasma energy", "program": "dft", "known_error": "In our tests it gave 0.35 to 1.6 times the measured resistivities of 37 compounds, and typically 0.85 times."}, "notes": ["The mesh of phonons stands for a supercell 13 Å wide. The electrons' smearing of 0.4 eV, with which the phonons were calculated, can hide a weak charge-density wave. For the sums over the Fermi surface, the phonons and their coupling were interpolated onto a much denser mesh.", "The resistivity that is given without an axis is the inverse of the conductivity's mean over directions, the mean free path is a mean too, and the plasma energy a root mean square.", "In our tests on 20 superconductors, λ in r²SCAN was typically 1.5 times the value inferred from experiment."], "structure": {"cell": {"a": 4.57, "c": 11.315}, "sites": [["Ba", "2a", 0, 0, 0], ["Al", "4d", 0, 0.5, 0.25], ["Al", "4e", 0, 0, 0.3805]], "relaxed_in": "r²SCAN", "starting_structure": "a calculated one from the Materials Project"}, "values": {"resistivity_300K_microohm_cm": 24, "resistivity_by_axis_300K_microohm_cm": {"a": 18, "c": 67}, "resistivity_rise_300K_percent_per_K": 0.37, "resistivity_77K_microohm_cm": 3.8, "resistivity_of_8nm_wire_along_best_of_three_axes_300K_microohm_cm": 44, "current_weighted_mean_free_path_300K_nm": 11, "drude_lifetime_300K_fs": 13, "electronic_thermal_conductivity_by_wiedemann_franz_300K_W_per_m_K": 30, "plasma_energy_eV": 3.9, "plasma_energy_by_axis_eV": {"a": 4.5, "c": 2.2}, "root_mean_square_fermi_speed_1e6_m_per_s": 0.77, "states_of_both_spins_at_fermi_level_per_eV_per_atom": 0.24, "electron_phonon_coupling_lambda": 0.31, "transport_electron_phonon_coupling": 0.34, "phonon_energy_below_which_half_of_the_transport_coupling_lies_meV": 15, "phonon_energy_below_which_half_of_the_resistivity_at_77K_lies_meV": 12}, "ground_state": {"method": "r²SCAN", "program": "dft", "energy_above_hull_meV_per_atom": 0, "magnetic_order": "none"}, "notes_on_the_results": {"notes": ["In μΩ cm, the resistivity is 1207 times the transport coupling, λ_tr, over the square of the plasma energy in eV, times 0.95 for how fully 300 K excites the phonons, and times 0.98 for the rest: the current favours the states that scatter least, and the bands change within kT of the Fermi level. The rise with temperature and the value at 77 K are by Ziman's formula, which at 77 K lay 10 to 80% above the full Boltzmann equation in our tests.", "The wire is a square one along a, the best of three directions at right angles, whose walls scatter every electron diffusely. Wires in other directions may differ: in our two tests on cubic metals, they gave up to 7% more in NiAl, and about twice as much in ReO₃.", "The mean free path isn't scaled to the converged plasma energy, and its convergence with the mesh for the Fermi surface wasn't checked. With an eighth of the points on the mesh for the Fermi surface, the resistivity comes out 8% lower, and changes by up to 8% along single directions, and the wire's differs by 10%. That is usually mostly the coarser mesh's own error, and no error bar. The full mesh's density of states is within 3% of the converged one. The phonons' own mesh wasn't refined. At q = (0.5, 0, 0.5) in the reciprocal axes of the cell that is given, where a distortion would double the primitive cell, the phonons are merely interpolated, so an instability there could be missed."]}, "run_times": {"this_property": ["r²SCAN single point, 2 runs (5 atoms): 4 s (75 k-points) and 9 s (864 k-points) on 4 vCPUs (AMD EPYC).", "r²SCAN relaxation (5 atoms, 400 k-points, 2 steps): 6 s on 4 vCPUs (AMD EPYC).", "r²SCAN DFPT electron–phonon coupling with its ground state, Boltzmann resistivity and Eliashberg equations (5 atoms, 432 k-points, 16-point q-mesh, 8,192-point fine k- and q-mesh): 35 min on 16 vCPUs (AMD EPYC).", "Together these used 9.5 vCPU-hours."]}}